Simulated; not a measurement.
{"formula": "Pd2Au8In", "space_group": "C2/m", "property": "plasma frequency and Fermi velocity", "method": {"name": "r²SCAN", "program": "The DFT code and BoltzTraP2 26.3.1", "known_error": "In our tests on 28 metals, its plasma frequencies missed the measured ones by 13% in the median and were mostly too high, most of all in the magnets Fe and FeSn, at 1.7 and 2.6 times the measured."}, "notes": ["BoltzTraP2 interpolated the bands from 6959 irreducible k-points. The sums over the Fermi surface are at 300 K, without spin–orbit coupling. The plasma frequency is Drude's, unscreened. All electrons are taken to have one mean free path λ, which isn't calculated. Correlations that make electrons heavier are left out."], "structure": {"cell": {"a": 14.689, "b": 4.142, "c": 6.513, "beta": 106.4}, "sites": [["Pd", "4i", 0.273, 0, 0.3628], ["Au", "4i", 0.0952, 0, 0.4561], ["Au", "4i", 0.1829, 0, 0.9105], ["Au", "4i", 0.3602, 0, 0.8088], ["Au", "4i", 0.4526, 0, 0.2739], ["In", "2a", 0, 0, 0]], "relaxed_in": "r²SCAN", "starting_structure": "a calculated one from the Alexandria database"}, "values": {"plasma_frequency_eV": 6.99, "rms_fermi_velocity_1e5_m_per_s": 9.89, "resistivity_times_mean_free_path_1e-16_ohm_m2": 10.3, "lowest_plasma_frequency_eV": 6.73, "highest_plasma_frequency_eV": 7.16, "resistivity_times_mean_free_path_along_best_axis_1e-16_ohm_m2": 9.76, "resistivity_times_mean_free_path_along_worst_axis_1e-16_ohm_m2": 10.9}, "ground_state": {"method": "r²SCAN", "program": "dft", "energy_above_hull_meV_per_atom": 59, "magnetic_order": "none"}, "notes_on_the_results": {"notes": ["The plasma frequency is 7.16 eV along b, 7.08 at 32° from [101] and 6.73 at 12° from [10−1], with a root mean square of 6.99. On their own k-mesh, these sums have 0.33 states per eV and atom at the Fermi level.", "The resistivity times λ is 9.76 × 10⁻¹⁶ Ω m² along b, 10.2 at 25° from the normal to the ab plane and 10.9 at 4° from [10−1], with a harmonic mean of 10.3."]}, "run_times": {"this_property": ["r²SCAN single point with band energies, 17 runs (11 atoms, 240 k-points): from 12 s (bands at 121 k-points) to 40 s (bands at 320 k-points) on 16 vCPUs, summing to 6.5 min.", "BoltzTraP2, band interpolation and Boltzmann transport, 4 runs (11 atoms, 5 bands): from 15 s (121 irreducible k-points) to 36 s (2,471 irreducible k-points) on 4 vCPUs (Intel Xeon), summing to 83 s.", "BoltzTraP2, band interpolation and Boltzmann transport (11 atoms, 5 bands, 6,959 irreducible k-points): 2.0 min on 32 vCPUs (Intel Xeon).", "Together these used 2.9 vCPU-hours."]}}